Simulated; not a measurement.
{"material": "amorphous Si₈₉P₁₁ oxide", "family": "silicate glasses and oxynitrides", "design": {"base": "Si", "second": "P", "second_percent": 11, "third": null, "third_percent": 0, "fourth": null, "fourth_percent": 0, "nitrogen": 0}, "nominal_atomic_percent": {"O": 67.27, "P": 3.6, "Si": 29.13}, "method": "One cell of this glass, which learned potentials quenched from the melt and DFT then relaxed. One cell's values scatter about the glass's. Springs kept the hot anions from pairing. So fast a quench leaves more disorder than a real glass has, and the composition may really crystallise or unmix. VASP then calculated the cells in r²SCAN+rVV10 at one k-point, without spin. A cell counts as relaxed if no force is over 0.15 eV/Å. A learned potential proposes how the ions follow a strain or a field, and directions in which it slides are pinned. That can leave one cell's modulus a fifth too high. The moduli are Voigt's averages, an upper bound. Neighbours are counted within 1.32 times the cation's usual distance to its three nearest anions, and their means are over the cations. The mean bond length averages each kind of bond's median. The formation energy is from the elements' crystals and molecules, whose runs had their own cutoff and k-meshes, with no correction. The electrons' responses are plain r²SCAN's. The spectrum is of independent electrons on a finer mesh, with the empty bands raised by HSE06's shift. Tauc's line is fitted where α is 30,000 to 200,000 per cm, and no gap is given where it ends well below the cells' lowest transitions. The index is at 633 nm, from ε∞ in a finite field, with that spectrum's dispersion.", "check_against_measurements": {"summary": "Against measurements on dense films and bulk glasses of oxides and oxynitrides, this method's mean error, and its root-mean-square error in a change, were: density 1% low and 5% (45 cases); Young's modulus 18% low and 21% (29 cases); index 1% high and 3% (34 cases); dielectric constant κ 3% low and 37% (76 cases); Tauc gap 13% low and 23% (31 cases, and 1 with no value). Over amorphous materials of all sorts, they were 1% high and 2% for 50 bond lengths, and 1% high and 13% for 53 coordination numbers. No formation energy or thermal conductivity was compared.", "properties": {"density": {"bar": "met", "least_change_taken_as_resolved": "12%"}, "Young's modulus": {"bar": "missed, with an error in a change of 21% (23% among films), against a bar of 11% and 64% for predicting no change", "least_change_taken_as_resolved": "26%"}, "refractive index": {"bar": "missed, with an error in a change of 4.1% among films, against a bar of 3.5% and 19% for predicting no change", "least_change_taken_as_resolved": "7%"}, "dielectric constant κ": {"bar": "missed, with an error in a change of 37% (45% among films), against a bar of 15% and 90% for predicting no change", "least_change_taken_as_resolved": "57%"}, "Tauc gap": {"bar": "missed, with an error in a change of 23%, against a bar of 9% and 39% for predicting no change", "least_change_taken_as_resolved": "26%"}, "mean bond length": {"bar": "missed, with an error in a change of 2.7% among films, against a bar of 2% and 22% for predicting no change", "least_change_taken_as_resolved": "4%"}, "mean coordination number": {"bar": "missed, with an error in a change of 13% (15% among films), against a bar of 10% and 69% for predicting no change", "least_change_taken_as_resolved": "17%"}}}, "atoms_in_the_cell": {"O": 68, "P": 4, "Si": 29}, "density_g_per_cm3": 2.24, "youngs_modulus_gpa": 61.761, "mean_coordination": 4.03, "mean_bond_length_angstrom": 1.611, "formation_energy_ev_per_atom": -2.85, "bulk_modulus_gpa": 35.361, "shear_modulus_gpa": 25.544, "failures": [], "structure_from_the_learned_potential": {"cubic_cell_side_angstrom": 11.453, "positions_angstrom": {"O": [[9.81, 4.129, 5.57], [0.368, 8.332, 9.6], [8.165, 9.446, 0.773], [5.761, 10.456, 5.874], [8.156, 7.077, 2.069], [11.222, 1.669, 9.465], [3.151, 9.996, 5.973], [10.837, 6.459, 3.292], [2.264, 0.586, 1.03], [3.715, 8.211, 3.264], [10.71, 9.219, 5.397], [7.53, 2.934, 5.776], [7.41, 2.339, 0.196], [4.192, 5.987, 7.678], [2.625, 2.768, 2.373], [11.3, 5.68, 0.71], [1.936, 0.071, 9.978], [8.22, 10.222, 5.147], [6.938, 5.157, 3.641], [10.389, 7.984, 1.147], [1.666, 9.517, 3.789], [3.72, 2.154, 8.795], [3.686, 2.478, 11.409], [1.06, 4.773, 3.141], [7.443, 5.581, 6.032], [9.322, 9.251, 10.109], [0.395, 3.268, 1.096], [6.774, 9.437, 10.057], [4.75, 1.286, 1.982], [4.388, 11.182, 7.984], [9.354, 9.336, 3.078], [10.369, 0.078, 4.287], [7.953, 2.26, 9.156], [11.366, 3.717, 7.838], [1.738, 6.909, 4.479], [6.302, 8.74, 3.912], [9.991, 8.341, 7.7], [6.966, 4.815, 1.164], [2.781, 8.006, 8.93], [10.775, 4.03, 10.409], [9.455, 3.941, 1.047], [11.013, 10.652, 8.753], [4.843, 8.637, 7.487], [5.307, 1.826, 4.554], [0.167, 11.135, 11.384], [1.137, 6.061, 8.765], [5.853, 0.993, 9.774], [1.021, 8.146, 7.208], [1.41, 7.532, 1.975], [8.196, 11.446, 10.697], [1.483, 0.349, 4.966], [6.22, 4.357, 8.628], [0.84, 4.54, 5.5], [1.712, 3.357, 9.855], [8.712, 4.299, 7.819], [5.595, 6.844, 2.226], [5.658, 1.865, 7.161], [0.282, 2.144, 3.403], [3.744, 11.249, 3.783], [2.32, 9.623, 0.314], [11.272, 2.021, 5.949], [5.236, 6.863, 9.59], [8.12, 4.569, 10.367], [5.283, 4.14, 5.593], [4.032, 4.533, 9.969], [5.163, 6.654, 4.862], [10.944, 6.591, 5.728], [6.407, 11.251, 3.446]], "P": [[1.774, 10.935, 0.034], [1.326, 7.5, 8.627], [10.862, 4.249, 0.467], [7.999, 9.848, 10.716]], "Si": [[9.695, 10.07, 4.478], [7.94, 3.87, 0.347], [4.252, 7.481, 8.405], [4.521, 10.07, 6.829], [0.235, 3.216, 9.294], [0.106, 1.116, 4.645], [2.511, 10.621, 4.619], [8.988, 8.448, 1.795], [5.053, 0.68, 3.455], [0.276, 0.198, 9.787], [10.504, 9.122, 9.014], [6.705, 10.145, 4.603], [4.935, 1.167, 8.426], [11.0, 8.003, 6.427], [5.162, 7.644, 3.568], [1.12, 3.285, 2.641], [4.987, 5.346, 8.976], [7.324, 1.34, 10.337], [11.217, 3.622, 6.23], [5.924, 2.656, 5.781], [3.356, 1.773, 1.341], [8.371, 4.26, 6.24], [6.962, 5.995, 2.259], [3.282, 3.12, 9.998], [0.471, 5.839, 4.483], [6.151, 5.403, 5.056], [2.118, 8.008, 3.364], [11.382, 6.911, 1.849], [7.728, 3.866, 8.975]]}}, "structure_relaxed_by_dft": {"cubic_cell_side_angstrom": 11.453, "positions_angstrom": {"O": [[9.808, 4.14, 5.56], [0.358, 8.32, 9.595], [8.168, 9.449, 0.767], [5.754, 10.443, 5.872], [8.159, 7.078, 2.071], [11.229, 1.667, 9.481], [3.142, 9.999, 5.979], [10.842, 6.462, 3.281], [2.274, 0.573, 1.031], [3.718, 8.226, 3.267], [10.717, 9.22, 5.392], [7.529, 2.948, 5.788], [7.43, 2.338, 0.196], [4.187, 5.979, 7.672], [2.626, 2.758, 2.377], [11.309, 5.679, 0.71], [1.94, 0.054, 9.982], [8.223, 10.209, 5.149], [6.934, 5.168, 3.651], [10.385, 7.985, 1.131], [1.665, 9.526, 3.785], [3.711, 2.14, 8.8], [3.68, 2.472, 11.408], [1.049, 4.762, 3.15], [7.434, 5.593, 6.04], [9.3, 9.245, 10.096], [0.402, 3.271, 1.091], [6.755, 9.45, 10.074], [4.757, 1.283, 1.983], [4.395, 11.176, 7.989], [9.359, 9.337, 3.072], [10.364, 0.079, 4.284], [7.976, 2.268, 9.152], [11.357, 3.71, 7.837], [1.739, 6.918, 4.471], [6.312, 8.732, 3.91], [9.988, 8.337, 7.693], [6.974, 4.811, 1.176], [2.763, 7.981, 8.932], [10.777, 4.031, 10.413], [9.467, 3.96, 1.05], [11.009, 10.647, 8.765], [4.828, 8.629, 7.488], [5.319, 1.827, 4.556], [0.175, 11.124, 11.396], [1.109, 6.05, 8.757], [5.866, 1.004, 9.77], [1.017, 8.133, 7.208], [1.414, 7.54, 1.968], [8.207, 11.441, 10.686], [1.477, 0.356, 4.97], [6.232, 4.36, 8.623], [0.845, 4.552, 5.509], [1.713, 3.364, 9.853], [8.724, 4.324, 7.82], [5.592, 6.844, 2.222], [5.654, 1.871, 7.166], [0.276, 2.133, 3.387], [3.744, 11.258, 3.794], [2.32, 9.61, 0.315], [11.265, 2.031, 5.938], [5.231, 6.862, 9.589], [8.125, 4.575, 10.372], [5.277, 4.144, 5.6], [4.042, 4.524, 9.962], [5.152, 6.661, 4.861], [10.936, 6.593, 5.713], [6.408, 11.243, 3.45]], "P": [[1.783, 10.923, 0.039], [1.31, 7.486, 8.627], [10.87, 4.252, 0.465], [7.99, 9.85, 10.716]], "Si": [[9.697, 10.069, 4.474], [7.949, 3.873, 0.353], [4.241, 7.471, 8.407], [4.516, 10.064, 6.833], [0.236, 3.217, 9.294], [0.099, 1.12, 4.64], [2.506, 10.629, 4.623], [8.988, 8.45, 1.789], [5.057, 0.681, 3.459], [0.279, 0.192, 9.798], [10.49, 9.117, 9.015], [6.706, 10.136, 4.606], [4.936, 1.166, 8.429], [10.996, 8.001, 6.421], [5.162, 7.647, 3.563], [1.12, 3.278, 2.639], [4.993, 5.342, 8.971], [7.341, 1.343, 10.331], [11.213, 3.631, 6.228], [5.922, 2.66, 5.788], [3.36, 1.767, 1.342], [8.374, 4.277, 6.242], [6.963, 5.998, 2.264], [3.282, 3.117, 9.997], [0.476, 5.84, 4.478], [6.14, 5.411, 5.065], [2.121, 8.018, 3.357], [11.384, 6.92, 1.837], [7.742, 3.876, 8.974]]}}, "run_times": ["melt and quench on the learned potential PET-MAD-S 1.6 (with VASP's single points, to correct its pressure), 6 runs (97 to 101 atoms): 4,545 to 5,515 s each on 4 vCPUs (AMD EPYC).", "r²SCAN+rVV10 relaxation in VASP, 6 runs (97 to 101 atoms): 216 to 509 s each on 16 vCPUs (AMD EPYC, Intel Xeon).", "r²SCAN response to a field in VASP, 4 runs (97 to 101 atoms): 629 to 1,829 s each on 16 vCPUs (AMD EPYC, Intel Xeon).", "r²SCAN response to a field in VASP (again, by damped steps, as the Born charges had missed their sum rule), 3 runs (97 to 101 atoms): 1,361 to 2,145 s each on 16 vCPUs (AMD EPYC).", "r²SCAN+rVV10 force constants in VASP, 4 runs (97 to 101 atoms): 433 to 682 s each on 16 vCPUs (AMD EPYC).", "r²SCAN+rVV10 elastic constants in VASP, 6 runs (97 to 101 atoms): 547 to 1,135 s each on 16 vCPUs (AMD EPYC, Intel Xeon).", "HSE06 levels in VASP, 4 runs (97 to 101 atoms): 145 to 204 s each on 16 vCPUs (AMD EPYC).", "r²SCAN optical spectrum in VASP, 4 runs (97 to 101 atoms): 343 to 738 s each on 16 vCPUs (AMD EPYC, Intel Xeon)."]}